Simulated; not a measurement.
{"formula": "MgZn3Se4", "space_group": "P-43m", "property": "barrier to an ion's migration", "of": {"ion": "Mg", "charge": 2, "mechanism": "interstitial", "path": "the easiest"}, "method": {"name": "r²SCAN in a supercell, on paths from nudged elastic bands in the learned potential PET-MAD", "program": "The DFT code, with UPET 0.3.1 and ASE 3.30 for the paths", "known_error": "For insulators' own interstitials we have compared only four barriers with measurements, and plain r²SCAN was 0.2 to 0.4 eV too low for F in three fluorites, and 0.06 for Ag in AgBr."}, "notes": ["The barrier is the least energy, above the lowest form of one isolated interstitial, at which the hops that were found join into an endless path. The energy to make the interstitial, its binding to other defects, and zero-point motion are left out.", "The supercell has 64 atoms and repeats every 11.5 Å, with the crystal's lattice held. The interstitial is made by adding Mg²⁺, against a uniform background charge, so no polaron goes with it.", "The potential's own values, the hops' lengths, the neighbours at the saddle and the size corrections come from structures that the learned potential PET-MAD relaxed and DFT didn't. The potential was trained on r²SCAN, and has no notion of charge.", "Each energy has its own size correction, for the strain between the defect and its periodic copies, which the potential finds in a cell of 256 atoms.", "Fixed settings of the search for hops, unless a run says otherwise: BFGS relaxes the defect's forms to 0.015 eV/Å or for 150 steps, whichever comes first. A band starts with 5 to 9 images between its ends, and has springs of 1 eV/Å² and the improved tangent. FIRE moves it to 0.3 eV/Å or for 25 steps, and then, with its top image climbing and looser limits for the others, to 0.04 eV/Å or for 80 steps. A band that passes a resting place is split there. A top image that hasn't settled is then moved on its own, by BFGS. A hop is given up if its ends relax to other places, if over 0.12 eV/Å is left on its top image, or if an atom jumps over 2.2 Å between images. In a larger cell BFGS relaxes each form and saddle to 0.01 eV/Å or for 110 steps, with a saddle kept from moving along its band. Any band still running 120 minutes into the search is stopped, and so is any relaxation at 180 minutes.", "Fixed settings of DFT's correction of a hop: it takes up to 10 quasi-Newton steps, which start from the potential's force constants and move no atom over 0.2 Å. They end once the next is predicted to change the energy by under 0.02 eV, or 0.06 after the last that is allowed, and that change is added. A saddle whose first forces reach 0.15 eV/Å (rms) is also tested by a step off it, if any step is left.", "The remaining notes are on the crystal's structure and ground state.", "The gap in r²SCAN is typically 20 to 30% too narrow, by our tests."], "caution": "Some of these results are doubtful; see the notes after them.", "values": {"barrier_eV": 0.8, "path_crosses_the_crystal": "in all three directions", "hops_calculated_in_DFT": [{"between": "form C and form D", "length_Å": 1.86, "saddle_above_the_lowest_form_eV": 0.67}, {"between": "form A and form C", "length_Å": 2.41, "direction": "along ⟨111⟩", "saddle_above_the_lowest_form_eV": 0.8}, {"between": "form B and form C", "length_Å": 2.51, "direction": "along ⟨111⟩", "saddle_above_the_lowest_form_eV": 0.96}], "energy_above_the_lowest_form_eV": {"form A": 0.0, "form B": 0.18, "form D": 0.65}, "neighbours_of_the_moving_ion": {"at_the_limiting_saddle": "3 Se at 2.43 Å and 3 Zn at 2.73 Å", "nearest_other_atom_there": "Se at 3.58 Å", "nearest_Se_there_had_they_not_moved": "2.33 Å"}, "size_correction_in_the_barrier_eV": -0.04, "by_the_learned_potential_alone": {"barrier_eV": 0.84, "energies_along_the_limiting_hop_without_size_correction_eV": [0.0, 0.15, 0.61, 0.88, 0.78, 0.53, 0.37], "limiting_hop_bows_by_Å": 0.0}}, "structure": {"cell": {"a": 5.738}, "sites": [["Mg", "1a", 0, 0, 0], ["Zn", "3c", 0, 0.5, 0.5], ["Se", "4e", 0.2562, 0.2562, 0.2562]], "relaxed_in": "r²SCAN", "starting_structure": "an ordered model of a disordered alloy, made by putting other elements into a structure from the Materials Project or the Crystallography Open Database and relaxing it with the learned potential PET-OMat"}, "ground_state": {"method": "r²SCAN", "program": "dft", "energy_above_hull_meV_per_atom": 14, "magnetic_order": "none"}, "notes_on_the_results": {"notes": ["As the potential relaxes it, without DFT, the interstitial can rest in several forms. Form A is at (0.50, 0.50, 0.50), with 4 Se at 2.47 Å and 6 Zn at 3.06 Å. Form B, which is 0.10 eV higher, is at (0.00, 0.00, 0.50), with 4 Se at 2.51 Å and 4 Zn at 3.01 Å. Form C, which is 0.35 eV higher, is at (0.26, 0.26, 0.74), with 3 Zn at 2.73 Å and 6 Se at 2.75 to 2.84 Å. Form D, which is 0.72 eV higher, is a pair of Mg atoms 3.21 Å apart, in place of one on a site of Mg.", "For the lowest interstitial, the limiting saddle, the other forms and the other saddles, DFT's energy is that of a structure which the potential relaxed and DFT didn't, since DFT's forces on it were already small.", "On the potential's interstitial and saddle, r²SCAN found forces of 0.05 eV/Å (rms), so small that the energy to be gained by relaxing was only estimated.", "In the supercell the potential has 0.88 eV for the saddle that limits its own easiest path, and on the same structures, with no atom moved, a second potential, PET-OMat, has 0.73 eV.", "The search follows a limited number of forms and hops, and can miss a lower path. Of 6 candidate hops, 5 were followed to a saddle, and 1 of those proved to be several hops in a row."]}, "run_times": {"this_property": ["The learned potential PET-MAD, relaxations and nudged elastic bands for an interstitial's hops (65 atoms, at least 5 paths, minima and saddles relaxed again with 257 atoms): 3.8 min on 16 vCPUs (Intel Xeon).", "The learned potential PET-MAD, finite-difference Hessian to precondition DFT's steps, 6 runs (65 atoms): 59 to 74 s each on 4 vCPUs (AMD EPYC), summing to 6.4 min.", "r²SCAN single point, 6 runs (65 atoms, 1 k-point, charged cell): 36 to 41 s each on 4 vCPUs (AMD EPYC), summing to 3.8 min.", "Together these used 1.7 vCPU-hours."]}}